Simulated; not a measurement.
{"formula": "Pt2Ga2Bi", "space_group": "I4/mmm", "property": "optical response and colour of a metal", "method": {"name": "r²SCAN", "program": "dft", "known_error": "In our tests on 21 metals, its reflectance near 633 nm missed the measured one by 4 percentage points in the median, but by 19 to 28 in copper, TiN and AuAl₂, and in an earlier test by 38 in VN."}, "notes": ["The spectrum is that of independent particles, without local fields or spin–orbit coupling. The free electrons' damping isn't calculated, but taken as 0.1 eV. The transitions between bands are smeared by 0.1 eV, and their lifetimes, which would smooth peaks and dips, are left out.", "A reflectance is a flat surface's at normal incidence, and the colour is that of its mirror reflection in daylight. They and ε are means over polarisations. The film is free-standing and has that mean ε, and the sunlight is AM1.5G. The sphere is far smaller than the wavelength, and a value for a range is a mean over photon energy.", "The lowest plasmon is taken as the first energy at which ε₁ rises through zero with an ε₂ under 2, or under 5 if that zero is sharp. The strongest peak of energy loss can lie far higher. Over 8 eV ε₁ often grazes zero, so the plasmon can be many eV wide, and another zero could have counted. Its energy hasn't been tested against measurement."], "structure": {"cell": {"a": 3.896, "c": 12.275}, "sites": [["Pt", "4e", 0, 0, 0.3824], ["Ga", "4d", 0, 0.5, 0.25], ["Bi", "2a", 0, 0, 0]], "relaxed_in": "r²SCAN", "starting_structure": "a calculated one from the Alexandria database"}, "values": {"unscreened_plasma_energy_of_free_electrons_eV": 6.22, "least_unscreened_plasma_energy_over_polarisations_eV": 4.76, "polarisation_of_plasmon_and_onset": "across c", "lowest_plasmon_eV": 15.5, "interband_onset_eV": null, "reflectance_percent": {"450 nm": 57, "550 nm": 61, "633 nm": 67, "650 nm": 68}, "permittivity_at_633_nm": {"ε1": -12, "ε2": 20}, "interband_ε2": {"0.5 eV": 64, "0.75 eV": 46, "1 eV": 36, "1.25 eV": 36, "1.5 eV": 34, "2 eV": 19, "3 eV": 12, "5 eV": 8.1}, "plasmonic_quality_−ε1/ε2_at_633_nm": 0.59, "colour_CIELAB": {"L*": 83, "a*": 2, "b*": 5, "C*": 5}, "sunlight_absorbed_by_an_opaque_piece_percent": 32, "daylight_through_a_10_nm_film_percent": 23, "width_of_hyperbolic_range_eV": 0.0, "absorption_of_a_small_sphere_in_water_um2_per_um3": {"400 to 700 nm": 16, "700 to 1350 nm": 3.5}, "mean_interband_ε2_from_800_to_2500_nm": 41}, "ground_state": {"method": "r²SCAN", "program": "dft", "energy_above_hull_meV_per_atom": 114, "magnetic_order": "none"}, "notes_on_the_results": {"notes": ["The free electrons' plasma energy is 6.22 eV (6.8 across c and 4.8 along c). The plasmon is given for light polarised across c, where the crystal conducts best. With the transitions between bands, the lowest plasmon lies at 15.50 eV, where that polarisation's ε₁ rises through zero and ε₂, with the free electrons' part, is 1.0.", "For light polarised across c, the ε₂ of the transitions between bands is already over 1 at 0.3 eV, the lowest energy that is looked at, so no onset is given. A clear window, in which it stays under 1 just above the plasmon, is looked for only where the plasmon lies under 5 eV.", "At 633 nm, by axis, ε is −15 + 20i across c and −5.8 + 21i along c. Depending on the polarisation, it reflects 71% across c and 60% along c, a contrast of 10 points by the unrounded values.", "The absorption of a small sphere of it in water has no strong, clear peak between 0.5 and 5 eV, but rises to 65 μm² per μm³ by 5 eV. The sphere's plasmon needs ε₁ near −3.5 and a small ε₂.", "From 2.82 eV to 4.40 eV, ε₁ is negative for one polarisation and positive for another, and that is the widest of several such stretches. But to count as hyperbolic it has to be larger in size than ε₂ in both, and no such range is 0.05 eV wide. Within that stretch it comes nearest at 3.28 eV, where ε is −5.3 + 13i across c and 4.5 + 11i along c."]}, "run_times": {"this_property": ["r²SCAN single point with independent-particle optics (5 atoms, 800 k-points, 400-point k-mesh for the optics, 79 bands, k·p interpolation between the k-points): 69 s on 4 vCPUs (Intel Xeon)."]}}